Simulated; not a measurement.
{"formula": "C7H7BO3", "space_group": "Cc", "property": "band gap", "method": {"name": "HSE06, without phonons or spin–orbit coupling, but for the values that name the coupling", "program": "dft", "known_error": ""}, "notes": ["HSE06's band edges were sought on its k-mesh, at points where the ground state's bands lie at or near their edges, and where its own levels pointed to a narrower gap. So a place that symmetry doesn't fix is usually taken from those bands, and is only rough.", "Coordinates of k are in the reciprocal axes of the conventional cell."], "values": {"band_gap_eV": 3.71, "gap_type": "indirect, but nearly direct", "valence_top_at": "near k = (0.79, 0, 0.22)", "conduction_bottom_at": "zone-boundary point k = (0, 1, 0)", "least_direct_gap_eV": 3.74, "least_direct_gap_at": "near k = (1.09, 0, −0.14)", "band_gap_with_spin_orbit_eV": 3.71}, "structure": {"cell": {"a": 10.953, "b": 9.786, "c": 6.915, "beta": 118.67}, "sites": [["C", "4a", 0, 0.0034, 0], ["C", "4a", 0.0011, 0.1444, 0.9979], ["C", "4a", 0.2614, 0.3542, 0.4247], ["C", "4a", 0.2611, 0.4958, 0.4244], ["C", "4a", 0.3802, 0.1343, 0.4597], ["C", "4a", 0.3798, 0.4305, 0.9614], ["C", "4a", 0.3812, 0.2832, 0.4602], ["H", "4a", 0.0932, 0.0521, 0.5302], ["H", "4a", 0.0929, 0.2005, 0.0232], ["H", "4a", 0.1679, 0.4508, 0.8995], ["H", "4a", 0.1695, 0.2979, 0.3992], ["H", "4a", 0.1744, 0.2405, 0.7689], ["H", "4a", 0.2835, 0.0842, 0.4359], ["H", "4a", 0.4923, 0.1032, 0.0327], ["B", "4a", 0.3795, 0.2701, 0.9585], ["O", "4a", 0.0046, 0.2968, 0.5571], ["O", "4a", 0.2617, 0.1927, 0.8618], ["O", "4a", 0.4799, 0.0649, 0.4847]], "relaxed_in": "r²SCAN+rVV10", "starting_structure": "a measured one from the Crystallography Open Database"}, "ground_state": {"method": "r²SCAN+rVV10", "program": "dft", "energy_above_hull_meV_per_atom": 208, "band_gap_eV": 2.93, "magnetic_order": "none"}, "notes_on_the_results": {"notes": ["At their nearest, the two edges' k-points lie 0.20 Å⁻¹ apart.", "Spin–orbit coupling doesn't change the gap in r²SCAN on this structure, and so is taken not to change HSE06's.", "The remaining notes are on the crystal's structure and ground state.", "Its volume ends 6% smaller than in the measured structure from which it began. The calculation leaves out thermal and zero-point expansion."]}, "run_times": {"this_property": ["HSE06 single point with band energies (36 atoms, 36 k-points, bands at 6 k-points): 34 s on 16 vCPUs (AMD EPYC).", "r²SCAN single point (36 atoms, 36 k-points): 12 s on 4 vCPUs (AMD EPYC).", "r²SCAN single point (36 atoms, 120 k-points): 16 s on 16 vCPUs (AMD EPYC).", "r²SCAN single point with band energies, 3 runs (36 atoms, 36 k-points): from 10 s (bands at 27 k-points) to 12 s (bands at 45 k-points) on 16 vCPUs (AMD EPYC), summing to 34 s.", "r²SCAN+SOC single point with band energies (36 atoms, 36 k-points, with a search for the band edges over many further k-points): 42 s on 16 vCPUs (AMD EPYC).", "Together these used 34 vCPU-minutes.", "Of these, the runs added for a study of the band edges with spin–orbit coupling (methods run: r²SCAN, r²SCAN+SOC) used 25 vCPU-minutes.", "A calculation may also rest on runs that weren't added for it."]}}